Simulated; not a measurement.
{"formula": "Fe2IrPt", "space_group": "P4/mmm", "property": "relaxed structure and formation energy", "method": {"name": "r²SCAN", "program": "our DFT code", "known_error": "On magnetic metals in our tests, it missed measured formation enthalpies by 0.08 eV per atom and volumes by 2% on average. Its competing phases and elements may have used any of our builds. Put on one zero, their energies agreed within 0.13 meV per atom in nine of ten, but about one magnetic run in fifty ended in another state."}, "notes": ["A learned potential took the relaxation's first steps, and DFT finished it. No distortion of lower symmetry was looked for, except any that an order of spins or orbitals brings, so the crystal may be unstable against one.", "The values with spin–orbit coupling rest on a further run, with no atom moved and the spins started along c. All the others leave it out. In our tests on six compounds, our DFT code and VASP differed by 0.01 eV per atom on average in the coupling's effect on the formation energy.", "The hull is built from a list of measured and predicted phases of these elements, in the same method. Most of those were relaxed by a learned potential and then loosely by DFT, which in a few left the potential's cell as it was.", "In our tests the cohesive energies of 22 transition metals missed by 0.4 eV per atom on average, and a compound carries its elements' errors in proportion.", "The states at the Fermi level are averaged over about 0.1 eV.", "The formation energy is relative to ferromagnetic bcc Fe, fcc Ir and fcc Pt.", "Our list of phases has no other structure of this formula, so none was compared.", "r²SCAN puts the magnetic metals Cr, Fe and Co too low in energy beside many of their compounds, so one that has been made can seem unstable, most of all where that element is among its competing phases. In our tests, the formation energies of CoSb, Co₂P, Zr₂Co, HfCo₂, FeGe, FeSi and Cr₃Si lay about 0.1 to 0.2 eV per atom above measured ones, but those of Pt's alloys with Cr or Fe (CrPt₃, FePt, FePt₃ and Fe₃Pt) lay about as far below.", "r²SCAN can give a metal moments that are too large, or that the real one lacks, and can choose the wrong order."], "structure": {"cell": {"a": 2.782, "c": 7.035}, "sites": [["Fe", "2g", 0, 0, 0.2416], ["Ir", "1c", 0.5, 0.5, 0], ["Pt", "1d", 0.5, 0.5, 0.5]], "relaxed_in": "r²SCAN", "before_relaxation": {"source": "a calculated one from the Alexandria database", "space_group": "P4/mmm", "cell": {"a": 2.704, "c": 7.452}, "sites": [["Fe", "2g", 0, 0, 0.2443], ["Ir", "1c", 0.5, 0.5, 0], ["Pt", "1d", 0.5, 0.5, 0.5]]}}, "values": {"formation_energy_eV_per_atom": -0.282, "energy_above_hull_meV_per_atom": 0, "cohesive_energy_eV_per_atom": 5.82, "band_gap_eV": 0.0, "states_at_fermi_level_per_eV_per_atom": 0.52, "unenhanced_sommerfeld_coefficient_mJ_per_K2_per_mol_of_atoms": 1.22, "density_g_per_cm3": 15.22, "volume_Å3_per_atom": 13.61, "magnetic_order": "antiferromagnetic", "kind_of_order_is_decided_in_this_method": true, "net_moment_μB_per_formula_unit": 0.0, "formation_energy_with_spin_orbit_eV_per_atom": -0.27, "band_gap_with_spin_orbit_eV": 0.0, "states_at_fermi_level_with_spin_orbit_per_eV_per_atom": 0.54, "dimensions_of_bonding": 3, "is_polar": false, "nearest_neighbours_Å": {"Fe–Ir": 2.6, "Fe–Pt": 2.68}, "neighbours": {"Fe": "4 Ir at 2.60 Å, 4 Pt at 2.68 Å and 4 Fe at 2.78 Å [cuboctahedron]", "Ir": "8 Fe at 2.60 Å and 4 Ir at 2.78 Å [cuboctahedron]", "Pt": "8 Fe at 2.68 Å and 4 Pt at 2.78 Å [cuboctahedron]"}, "shortest_distances_of_other_pairs_Å": {"Ir–Pt": 3.52}, "lowest_mixture_of_other_formulas": [{"formula": "FeIr", "space_group": "Pm-3m", "share_of_atoms": 0.5, "formation_energy_eV_per_atom": -0.2, "structure_is_by_analogy": true}, {"formula": "FePt", "space_group": "P4/mmm", "share_of_atoms": 0.5, "formation_energy_eV_per_atom": -0.341, "structure_is_from": "the Materials Project"}], "energy_above_that_mixture_meV_per_atom": -11}, "run_times": {"relaxation_and_ground_state": ["The learned potential PET-OMat, first guess at the structure, which DFT may not use (4 atoms): 9 s on 4 vCPUs (AMD EPYC).", "Our DFT code, r²SCAN single point, 18 runs: from 8 s (4 atoms, 243 k-points, spin-polarised) to 43 s (8 atoms, 400 k-points, spin-polarised, light settings) on 4 vCPUs (Intel Xeon), summing to 6.2 min.", "Our DFT code, r²SCAN relaxation (4 atoms, 726 k-points, spin-polarised, 9 steps): 27 s on 4 vCPUs (Intel Xeon).", "Our DFT code, r²SCAN relaxation, 3 runs (spin-polarised): from 9 s (8 atoms, 384 k-points, 5 steps) to 14 s (8 atoms, 360 k-points, 5 steps) on 16 vCPUs, summing to 35 s.", "Our DFT code, r²SCAN single point with band energies (8 atoms, 810 k-points, bands at 205 k-points, spin-polarised): 12 s on 16 vCPUs (AMD EPYC).", "Our DFT code, r²SCAN single point with density of states (8 atoms, 216 k-points, 1,728-point k-mesh for the density of states, spin-polarised): 24 s on 16 vCPUs (Intel Xeon).", "Our DFT code, r²SCAN+SOC single point with density of states (8 atoms, 216 k-points, 1,728-point k-mesh for the density of states): 19 s on 16 vCPUs (AMD EPYC).", "Together these used 51 vCPU-minutes."]}}